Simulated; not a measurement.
{"material": "amorphous La₀.₆Ta₀.₄O₁.₉ on GaAs", "family": "amorphous insulators on silicon, germanium and other cubic channels", "design": {"channel": "GaAs", "host": "La", "guest": "Ta", "share": 0.4, "nitrogen": 0}, "what": "one cell of amorphous La₀.₆Ta₀.₄O₁.₉", "formula": "La19Ta13O61", "method": "Quenched from the melt with the learned potential PET-MAD, which also gave the vibrations, and relaxed with its cell in r²SCAN (our DFT code). The gap with vibrations is from one snapshot, so its difference from the gap at rest is noisy. A gap is at Γ. It passes over one filled level for every 20 anions, and up to as many empty ones that are spread over fewer than ten atoms. The optical permittivity is from r²SCAN in VASP.", "check_against_measurements": {"summary": "This method failed its check, against internal photoemission from one group on 12 channels and photoemission from seven groups on silicon. Between channels, a change in the insulator's conduction edge over the channel's valence edge was 0.68 eV off (root mean square), where 0.5 was allowed and predicting no change gives 0.70. A change of insulator was 0.69 eV off for electrons, against 0.64, and 0.87 for holes, against 0.92. Without silica, both were about twice as far off as predicting no change. Against internal photoemission, the conduction edges of insulators other than silica lay 0.5 eV too low on silicon, on average, and 0.5 eV too high on germanium. Barriers for holes were 0.7 eV too high on average, and Al₂O₃'s and HfO₂'s on silicon 0.9 to 2.3 eV too high. Nine of the alloy channels weren't compared, SiGe among them. The channel's gap, which the barrier for electrons subtracts, is unchecked, as are the density, the permittivity and the bonds.", "properties": {}}, "caveats": ["By our own rule, a cell is partly crystallised if its cations' strongest Bragg peak is over half a perfect crystal's. Glassy ones have 0.15 to 0.4 of it, and some lie between.", "The hybrid's gaps of these glasses can miss those of real films by about 2 eV either way. Silica's is 9.9 eV against a measured 8.9 (Afanas'ev and Stesmans, 2000)."], "quench_ps": 13.8, "partly_crystallised": true, "density_g_cm3": 7.212, "optical_permittivity_zz": 4.21, "gap_ev": {"r2scan": 4.192, "hse06": 5.291, "dielectric_dependent_pbe0": 5.942, "dielectric_dependent_pbe0_with_vibrations": 5.931}, "cations": {"La": {"anions_around": 7.579, "median_bond_angstrom": 2.51}, "Ta": {"anions_around": 5.692, "median_bond_angstrom": 1.957}}, "largest_force_left_ev_angstrom": 0.07, "structure_from_learned_potential": {"lattice_angstrom": [[11.128, 0.0, 0.0], [0.0, 11.128, 0.0], [0.0, 0.0, 11.128]], "sites_fractional": [["O", 0.3263, 0.7465, 0.6338], ["O", 0.7096, 0.5557, 0.4177], ["O", 0.0411, 0.4134, 0.6033], ["La", 0.9366, 0.3391, 0.7759], ["O", 0.6023, 0.1812, 0.6565], ["La", 0.4567, 0.0904, 0.1862], ["Ta", 0.1797, 0.0225, 0.244], ["La", 0.4279, 0.1782, 0.5121], ["O", 0.4372, 0.9728, 0.5922], ["O", 0.5338, 0.4025, 0.528], ["O", 0.8725, 0.7325, 0.6257], ["O", 0.625, 0.053, 0.4565], ["O", 0.2271, 0.0482, 0.8138], ["La", 0.472, 0.0216, 0.8006], ["Ta", 0.7392, 0.643, 0.5652], ["O", 0.7437, 0.5154, 0.6677], ["O", 0.4486, 0.5541, 0.7347], ["O", 0.7475, 0.2853, 0.8579], ["O", 0.1012, 0.8309, 0.2737], ["La", 0.2662, 0.894, 0.4934], ["La", 0.4903, 0.5302, 0.0726], ["O", 0.6667, 0.0132, 0.9075], ["O", 0.3643, 0.3715, 0.0708], ["O", 0.0888, 0.9293, 0.6292], ["O", 0.2468, 0.583, 0.1935], ["O", 0.5961, 0.7204, 0.6105], ["O", 0.9911, 0.9301, 0.8723], ["Ta", 0.7536, 0.115, 0.6], ["O", 0.4784, 0.7478, 0.1082], ["O", 0.2181, 0.6842, 0.432], ["La", 0.7651, 0.0995, 0.2581], ["O", 0.0045, 0.6303, 0.149], ["O", 0.6589, 0.5161, 0.9231], ["O", 0.1199, 0.3475, 0.0826], ["O", 0.4745, 0.8063, 0.4166], ["Ta", 0.5839, 0.895, 0.5149], ["Ta", 0.3491, 0.8313, 0.0336], ["O", 0.8112, 0.7313, 0.9764], ["O", 0.0329, 0.1952, 0.9197], ["O", 0.0949, 0.0371, 0.3922], ["Ta", 0.342, 0.6717, 0.7884], ["O", 0.3544, 0.2627, 0.7028], ["O", 0.4805, 0.2774, 0.3265], ["O", 0.3448, 0.6173, 0.9565], ["Ta", 0.6788, 0.1728, 0.9638], ["La", 0.8827, 0.4781, 0.281], ["Ta", 0.2123, 0.3447, 0.6504], ["O", 0.4066, 0.8185, 0.8586], ["O", 0.3016, 0.9133, 0.1857], ["Ta", 0.1214, 0.648, 0.2884], ["La", 0.9371, 0.872, 0.4259], ["Ta", 0.9743, 0.247, 0.079], ["O", 0.0918, 0.4759, 0.3353], ["La", 0.2573, 0.2336, 0.9461], ["La", 0.4203, 0.6101, 0.5057], ["La", 0.804, 0.8694, 0.8031], ["O", 0.9367, 0.5325, 0.8854], ["O", 0.0829, 0.193, 0.673], ["La", 0.5822, 0.3796, 0.7475], ["O", 0.0557, 0.0469, 0.1318], ["La", 0.9861, 0.8486, 0.0786], ["Ta", 0.5902, 0.4011, 0.3706], ["O", 0.8275, 0.2655, 0.5954], ["Ta", 0.0712, 0.0347, 0.7586], ["La", 0.2584, 0.3686, 0.2547], ["La", 0.0114, 0.2278, 0.4659], ["La", 0.0825, 0.6155, 0.5967], ["O", 0.4997, 0.522, 0.2934], ["O", 0.3952, 0.9967, 0.9994], ["O", 0.7373, 0.5728, 0.1526], ["O", 0.8355, 0.1386, 0.0542], ["La", 0.1407, 0.5536, 0.9854], ["O", 0.8714, 0.0596, 0.7148], ["O", 0.1874, 0.7848, 0.0166], ["Ta", 0.8031, 0.5608, 0.9906], ["O", 0.3314, 0.0514, 0.3691], ["O", 0.6243, 0.2057, 0.1207], ["O", 0.97, 0.6587, 0.4022], ["O", 0.6108, 0.9654, 0.2176], ["La", 0.6575, 0.7747, 0.2348], ["O", 0.7236, 0.8136, 0.4418], ["O", 0.1693, 0.3828, 0.8172], ["O", 0.7345, 0.3251, 0.3318], ["O", 0.961, 0.2457, 0.2527], ["O", 0.2503, 0.1649, 0.1775], ["O", 0.2636, 0.4939, 0.5938], ["O", 0.6697, 0.9465, 0.6617], ["O", 0.1746, 0.6406, 0.7901], ["O", 0.8465, 0.891, 0.2363], ["O", 0.5198, 0.211, 0.9005], ["O", 0.2264, 0.2739, 0.4858], ["O", 0.8537, 0.0719, 0.461], ["O", 0.8789, 0.3905, 0.0641]]}, "structure_after_r2scan": {"lattice_angstrom": [[11.246, 0.008, -0.03], [0.008, 10.665, -0.02], [-0.03, -0.02, 11.455]], "sites_fractional": [["O", 0.3208, 0.7484, 0.6381], ["O", 0.7149, 0.5567, 0.4117], ["O", 0.048, 0.4173, 0.6111], ["La", 0.9435, 0.3348, 0.7788], ["O", 0.6069, 0.1872, 0.6541], ["La", 0.4559, 0.091, 0.1804], ["Ta", 0.1837, 0.0171, 0.2492], ["La", 0.4331, 0.1881, 0.5071], ["O", 0.4378, 0.9802, 0.5904], ["O", 0.5335, 0.41, 0.5184], ["O", 0.8734, 0.7359, 0.6184], ["O", 0.6267, 0.0591, 0.4608], ["O", 0.2198, 0.0347, 0.8081], ["La", 0.4721, 0.0335, 0.7952], ["Ta", 0.7417, 0.6442, 0.5578], ["O", 0.7475, 0.5164, 0.6632], ["O", 0.4536, 0.5547, 0.7452], ["O", 0.7578, 0.2821, 0.8606], ["O", 0.1047, 0.8368, 0.2696], ["La", 0.2636, 0.9027, 0.5009], ["La", 0.4919, 0.5272, 0.0641], ["O", 0.6635, 0.0089, 0.9044], ["O", 0.3566, 0.3725, 0.0658], ["O", 0.0854, 0.9074, 0.6262], ["O", 0.2458, 0.5872, 0.1971], ["O", 0.5954, 0.7164, 0.6037], ["O", 0.9865, 0.9174, 0.8667], ["Ta", 0.7566, 0.1161, 0.5985], ["O", 0.48, 0.752, 0.1004], ["O", 0.2146, 0.6882, 0.4341], ["La", 0.7608, 0.1032, 0.2606], ["O", 0.0069, 0.6315, 0.1529], ["O", 0.6617, 0.5158, 0.9243], ["O", 0.1143, 0.3441, 0.0851], ["O", 0.4724, 0.8067, 0.4207], ["Ta", 0.5821, 0.8962, 0.5176], ["Ta", 0.3456, 0.8311, 0.027], ["O", 0.8149, 0.733, 0.9775], ["O", 0.0289, 0.1865, 0.925], ["O", 0.0969, 0.0412, 0.3932], ["Ta", 0.3398, 0.6717, 0.7887], ["O", 0.3581, 0.2485, 0.7002], ["O", 0.4776, 0.283, 0.3203], ["O", 0.3423, 0.6282, 0.9585], ["Ta", 0.6823, 0.1722, 0.9645], ["La", 0.8828, 0.4751, 0.2737], ["Ta", 0.2159, 0.3375, 0.6583], ["O", 0.4024, 0.8253, 0.8545], ["O", 0.3053, 0.9114, 0.1792], ["Ta", 0.1199, 0.6474, 0.2908], ["La", 0.936, 0.8737, 0.4215], ["Ta", 0.9749, 0.2344, 0.0841], ["O", 0.0938, 0.4668, 0.3326], ["La", 0.2472, 0.2163, 0.9548], ["La", 0.4147, 0.61, 0.51], ["La", 0.7992, 0.8608, 0.8023], ["O", 0.9388, 0.5287, 0.8916], ["O", 0.0824, 0.1844, 0.6719], ["La", 0.5938, 0.3838, 0.7465], ["O", 0.0582, 0.0583, 0.1378], ["La", 0.9786, 0.8549, 0.0791], ["Ta", 0.5912, 0.4096, 0.3646], ["O", 0.8317, 0.2714, 0.6004], ["Ta", 0.067, 0.0192, 0.7525], ["La", 0.2618, 0.3692, 0.2496], ["La", 0.0138, 0.2385, 0.4676], ["La", 0.0868, 0.6286, 0.6047], ["O", 0.5077, 0.5366, 0.2846], ["O", 0.3862, 0.0084, 0.9937], ["O", 0.7367, 0.5743, 0.15], ["O", 0.8338, 0.1253, 0.0576], ["La", 0.1416, 0.5541, 0.9887], ["O", 0.8733, 0.0517, 0.7086], ["O", 0.182, 0.7914, 0.0164], ["Ta", 0.8052, 0.5551, 0.9942], ["O", 0.3265, 0.0511, 0.3628], ["O", 0.6242, 0.2098, 0.1157], ["O", 0.9723, 0.6558, 0.3994], ["O", 0.6064, 0.9663, 0.2304], ["La", 0.647, 0.7655, 0.2445], ["O", 0.7222, 0.8158, 0.4437], ["O", 0.1731, 0.3712, 0.8213], ["O", 0.7305, 0.3227, 0.3303], ["O", 0.954, 0.2476, 0.2546], ["O", 0.2528, 0.164, 0.1761], ["O", 0.2682, 0.4954, 0.61], ["O", 0.667, 0.9467, 0.6618], ["O", 0.1736, 0.6398, 0.7944], ["O", 0.8453, 0.8881, 0.2385], ["O", 0.5301, 0.2227, 0.8965], ["O", 0.2281, 0.2713, 0.4953], ["O", 0.8538, 0.0774, 0.4609], ["O", 0.8758, 0.387, 0.0688]]}, "run_times": ["r²SCAN and HSE06 on the channel's crystal in our DFT code (8 atoms): 46 s on 16 vCPUs (Intel Xeon).", "melt, quench and vibrations of the glass with PET-MAD, 6 runs (93 atoms): 707 to 1,874 s each on 4 vCPUs (AMD EPYC, Intel Xeon).", "r²SCAN relaxation of the glass in our DFT code, 6 runs (93 atoms): 169 to 746 s each on 16 vCPUs (AMD EPYC, Intel Xeon).", "levels of the glass in our DFT code, once with HSE06 and twice with dielectric-dependent PBE0, 6 runs (93 atoms): 213 to 417 s each on 16 vCPUs (AMD EPYC, Intel Xeon).", "melt and quench of the insulator on the channel with PET-MAD, 10 runs (216 atoms): 436 to 1,145 s each on 16 vCPUs (AMD EPYC, Intel Xeon).", "r²SCAN relaxation of the stack in our DFT code, 10 runs (216 atoms): 222 to 1,142 s each on 16 vCPUs (AMD EPYC, Intel Xeon)."]}